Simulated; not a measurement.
{"formula": "KCrP2S7", "space_group": "C2", "property": "lattice thermal conductivity", "of": {"temperature_K": 600}, "method": {"name": "the phonons' Boltzmann equation with three-phonon, four-phonon and isotope scattering but none by spins, and wave-like tunnelling between branches, on forces from r²SCAN", "program": "The DFT code, phono3py 4.13 and FourPhonon 1.3, with our own scripts for the force constants", "known_error": "In our tests near 300 K, some in PBEsol, crystals that were too anharmonic for this method or had imaginary modes came out at 0.3 to 4 times the measured value."}, "notes": ["The forces are those of the antiferromagnetic state that was calculated, at 0 K. Heat that the spins carry is left out, and so is their scattering of phonons. That scattering would lower the lattice's part, above all where the spins are disordered. In our test at 300 K, MnF₂, MnO and MnTe, and NiO and Fe₂O₃ with a U, came out at 0.7 to 1.4 times their measured conductivities, but Cr₂O₃ at 3.4 times.", "An element's sites are numbered in the order in which the structure lists them.", "Wavevectors q are in the reciprocal axes of the conventional cell.", "The remaining notes are on the crystal's structure and ground state.", "r²SCAN can choose the wrong magnetic order, or give one to a crystal that really has none."], "caution": "Some of these results are doubtful; see the notes after them.", "structure": {"cell": {"a": 8.581, "b": 9.698, "c": 6.406, "beta": 97.12}, "sites": [["K", "2a", 0, 0, 0], ["Cr", "2b", 0, 0.3949, 0.5], ["P", "4c", 0.2028, 0.7406, 0.5777], ["S", "2b", 0, 0.8685, 0.5], ["S", "4c", 0.1476, 0.5666, 0.7236], ["S", "4c", 0.1629, 0.3664, 0.2215], ["S", "4c", 0.1794, 0.2249, 0.6754]], "relaxed_in": "r²SCAN", "starting_structure": "a measured one from the Crystallography Open Database"}, "values": {"conductivity_W_per_m_K": null}, "ground_state": {"method": "r²SCAN", "program": "dft", "energy_above_hull_meV_per_atom": 0, "magnetic_order": "antiferromagnetic"}, "notes_on_the_results": {"notes": ["The conductivity isn't settled, since at 600 K the calculated widths of its phonons are on average 10.8% of their frequencies, and we trust this perturbation theory only up to 8%. Without four-phonon scattering, whose calculated rates are unsure once they are so high, the mean width would be 5.3%. The fitted force constants give no imaginary phonon.", "The solution itself came to 0.51 W/(m K), as a mean over directions. That and the figures below may be far off, and count as no values. In our tests, crystals that were too anharmonic mostly came out at 0.4 to 0.9 times their measured conductivities, but CuI at 4 times. The force constants were fitted to the forces in 70 randomly displaced supercells, with Born charges found by perturbation theory with PBEsol+U, on the crystal as relaxed in that, with a U of 2.8 eV on Cr.", "By direction, the solution came to 0.86 W/(m K) along a, 0.47 along b and 0.21 along c, and its principal values are 0.20, 0.47 and 0.86. The lowest lies along the normal to a and b.", "The heat capacity is 1.65 MJ/(m³ K). In displacements as large as classical thermal motion's, the cubic forces are 24% of the harmonic ones. The strongest bonds set that figure, which says little of a loosely held atom. Over all the modes, most of which carry little heat, the phonons' widths are on average 10.8% of their frequencies, and would be 5.3% without four-phonon scattering. Four-phonon collisions make 37% of the scattering of those that carry the heat.", "Half of the heat is carried by phonons below 77 cm⁻¹, and nine tenths below 274, in a spectrum that reaches 627 and whose widest gap runs from 332 to 395. Half is carried by free paths of over 0.90 nm, in modes that hold 5.3% of the heat capacity. Half is carried by phonons that are faster than 1.5 km/s, and half by those that live longer than 0.69 ps. These medians follow whichever modes still carry the heat, so more scattering can raise them. Those figures are of the mean over directions. In the worst one, half of the heat is carried by modes that hold 0.29% of the heat capacity, and the carriers' velocities have a median component that way of 1.2 km/s, and their lifetimes a median of 1.2 ps. In the best, those are 4.6%, 1.3 km/s and 0.67 ps.", "By frequency, in steps of 50 cm⁻¹ from zero, the shares of the heat are 40, 14, 11, 6, 13, 11 and 3%, with 3% above 350. By branch, counted from the lowest at each wavevector, the first 6 carry 14, 17, 8, 7, 4 and 2%, and the other 27 together 48%.", "These are the 8 modes with the largest shares of the heat on this mesh of 882 wavevectors, each with its number of equivalent wavevectors, its frequency, speed and lifetime, and their joint share: branch 2 at q = (1/7, 0, 0), ×2, 17 cm⁻¹, 2.9 km/s, 7.1 ps, 1.8%; branch 4 at q = (1/7, 1/7, 0), ×4, 38 cm⁻¹, 4.2 km/s, 2.1 ps, 1.8%; branch 3 at q = (0, 0, 1/9), ×2, 18 cm⁻¹, 2.9 km/s, 4.3 ps, 1.1%; branch 2 at q = (1/7, 1/7, −1/9), ×4, 23 cm⁻¹, 2.6 km/s, 3.5 ps, 1.1%; branch 2 at q = (0, 1/7, 1/9), ×4, 18 cm⁻¹, 2.1 km/s, 4.6 ps, 1.1%; branch 2 at q = (1/7, 1/7, 0), ×4, 22 cm⁻¹, 2.6 km/s, 3.0 ps, 1.0%; branch 1 at q = (0, 1/7, 0), ×2, 8 cm⁻¹, 1.9 km/s, 10 ps, 0.9%; branch 1 at q = (1/7, 1/7, 0), ×4, 13 cm⁻¹, 1.9 km/s, 4.8 ps, 0.8%. The modes nearest Γ also stand for the longer waves that the mesh misses, so their shares, and those of the lowest frequencies, depend on the mesh. The four-phonon rates are sampled at random, so the lifetime and share of a mode that is scattered mostly that way can be far off.", "It would be 38% higher without four-phonon scattering, the same with one isotope of each element, and the same by relaxation times, which treat every collision as resisting the flow. Tunnelling between modes gives 56% of it, or 0.29 W/(m K), which is left out of the shares of the heat above. Our own correction for the longest sound waves, which phono3py's mesh samples poorly, gives 3% of the conductivity. In grains of 100 nm, whose walls scatter every phonon, it is 0.50 W/(m K), or 98% as much. That includes 0.29 W/(m K) of tunnelling, which was calculated again with the walls' scattering added to the modes' widths. Of the heat in those grains, tunnelling aside, half is carried below 83 cm⁻¹ and nine tenths below 275, and the lowest three branches carry 38%. With tunnelling, the conductivity within such a grain is 0.85 W/(m K) along a, 0.47 along b and 0.21 along c. Tunnelling isn't calculated again for the mean values without four-phonon scattering and with one isotope of each element, but is held at 0.29 W/(m K).", "By the fitted force constants, the lowest optical mode at Γ is 28 cm⁻¹, with 69% of its kinetic energy on S (28% on S4 and 20% on S1) and 29% on K; and the lowest mode of the waves that double the cell, at q = (1, 0, 1/2), is 19 cm⁻¹, with 60% of its kinetic energy on K and 32% on S (15% on S4). Under 40 cm⁻¹ the fit can be off by tens of cm⁻¹, and can hide a weak instability. A mode can be low because its atoms are heavy, so these shares needn't show which atom is held most loosely.", "At 600 K its phonons are strongly damped. Heat then also shifts their frequencies, which is left out, and can change the value by a third or more.", "In its harmonic spectrum, by frozen waves, a mode at Γ or on the zone's boundary is too soft, beside the calculation's noise, to be sure of its frequency or that it's real.", "The remaining notes are on the crystal's structure and ground state.", "Without a U, the gap in r²SCAN of a compound with moments on an open d shell can be several times too narrow."]}, "run_times": {"this_property": ["Drawing of randomly displaced supercells: 1 s on 4 vCPUs (AMD EPYC).", "r²SCAN single point, 74 runs (spin-polarised): from 13 s (66 atoms, 4 k-points) to 95 s (110 atoms, 9 k-points) on 16 vCPUs (AMD EPYC), summing to 43 min.", "PBEsol+U single point (22 atoms, 20 k-points, spin-polarised): 20 s on 4 vCPUs (AMD EPYC).", "PBEsol+U single point (22 atoms, 84 k-points, spin-polarised): 14 s on 16 vCPUs (AMD EPYC).", "PBEsol+U relaxation (22 atoms, 20 k-points, spin-polarised, 7 steps): 17 s on 16 vCPUs (AMD EPYC).", "PBEsol+U single point with band energies, 2 runs (22 atoms, 84 k-points, spin-polarised): 29 s (bands at 35 k-points) and 47 s (bands at 75 k-points) on 16 vCPUs (AMD EPYC).", "PBEsol+U DFPT permittivity and Born charges with their ground state (22 atoms, 36 k-points, further k-points of its own for the field's response, spin-polarised): 66 s on 16 vCPUs (AMD EPYC).", "phono3py and FourPhonon, phonon Boltzmann transport with three-phonon scattering and randomly sampled four-phonon processes, after a fit of force constants to given forces (11 atoms, 882 three-phonon q-points): 6.7 min on 16 vCPUs (Intel Xeon).", "Together these used 14 vCPU-hours."]}}